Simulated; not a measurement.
{"formula": "SrCa(SO4)2", "space_group": "P-3m1", "property": "infrared spectrum", "method": {"name": "r²SCAN, from the harmonic vibrations at Γ and the Born charges", "program": "dft", "known_error": "In our tests of r²SCAN on 200 measured infrared and Raman lines of 41 crystals, half of the frequencies were within 1.6% and nine in ten within 7%, soft ones worst, but no intensity was compared with a measurement."}, "notes": ["By symmetry, the optical modes are 4A1g + 5Eg, seen in Raman spectra alone; 5A2u + 6Eu, seen in infrared spectra alone; and A1u + A2g, seen in neither.", "Only a few kinds of bond are examined in naming a mode's motion, so it may also stretch others.", "The lines are at their harmonic, transverse frequencies, and a negative one is imaginary. Stability away from Γ wasn't calculated. Intensities are areas, averaged over directions and for a mole of the formula as it's written. A relative one has the largest as 100, and is null where symmetry forbids the line. Brackets give the direction of the field that is absorbed. Only the main shares of the kinetic energy are given.", "The remaining notes are on the crystal's structure and ground state.", "The gap in r²SCAN is typically 20 to 30% too narrow, by our tests."], "caution": "Some of these results are doubtful; see the notes after them.", "structure": {"cell": {"a": 5.276, "c": 7.378}, "sites": [["Sr", "1a", 0, 0, 0], ["Ca", "1b", 0, 0, 0.5], ["S", "2d", "1/3", "2/3", 0.2139], ["O", "2d", "1/3", "2/3", 0.0147], ["O", "6i", 0.1807, 0.8193, 0.2812]], "relaxed_in": "r²SCAN", "starting_structure": "a calculated one from the Alexandria database"}, "values": {"infrared_active_lines": 11, "strongest_line_cm-1": null, "as_calculated_for_the_unstable_structure": {"strongest_line_cm-1": 1099, "its_intensity_km_per_mol": 4255, "total_intensity_km_per_mol": 7335, "highest_polar_longitudinal_frequency_cm-1": 1226, "lines": [{"frequency_cm-1": -49, "symmetry": "Eu (⊥ c)", "relative_intensity": 2, "raman_active": false, "kinetic_energy": "O 49%, Sr 40%"}, {"frequency_cm-1": 37, "symmetry": "A2g", "relative_intensity": null, "raman_active": false, "kinetic_energy": "O 100%", "motion": "turns SO₄ groups"}, {"frequency_cm-1": 52, "symmetry": "A1u", "relative_intensity": null, "raman_active": false, "kinetic_energy": "O 100%", "motion": "turns SO₄ groups"}, {"frequency_cm-1": 116, "symmetry": "Eg", "relative_intensity": null, "raman_active": true, "kinetic_energy": "O 84%, S 16%", "motion": "shifts SO₄ groups"}, {"frequency_cm-1": 141, "symmetry": "Eu (⊥ c)", "relative_intensity": 3, "raman_active": false, "kinetic_energy": "O 64%, Sr 32%", "motion": "turns SO₄ groups"}, {"frequency_cm-1": 173, "symmetry": "Eg", "relative_intensity": null, "raman_active": true, "kinetic_energy": "O 86%", "motion": "turns SO₄ groups"}, {"frequency_cm-1": 178, "symmetry": "A2u (∥ c)", "relative_intensity": 3, "raman_active": false, "kinetic_energy": "Sr 68%, O 19%"}, {"frequency_cm-1": 191, "symmetry": "A1g", "relative_intensity": null, "raman_active": true, "kinetic_energy": "O 62%, S 38%", "motion": "shifts SO₄ groups"}, {"frequency_cm-1": 213, "symmetry": "Eu (⊥ c)", "relative_intensity": 17, "raman_active": false, "kinetic_energy": "Ca 78%, O 19%"}, {"frequency_cm-1": 314, "symmetry": "A2u (∥ c)", "relative_intensity": 8, "raman_active": false, "kinetic_energy": "Ca 87%"}, {"frequency_cm-1": 439, "symmetry": "Eu (⊥ c)", "relative_intensity": 0, "raman_active": false, "kinetic_energy": "O 100%", "motion": "bends SO₄ groups"}, {"frequency_cm-1": 445, "symmetry": "Eg", "relative_intensity": null, "raman_active": true, "kinetic_energy": "O 100%", "motion": "bends SO₄ groups"}, {"frequency_cm-1": 609, "symmetry": "A2u (∥ c)", "relative_intensity": 5, "raman_active": false, "kinetic_energy": "O 77%, S 22%", "motion": "bends SO₄ groups"}, {"frequency_cm-1": 618, "symmetry": "Eu (⊥ c)", "relative_intensity": 4, "raman_active": false, "kinetic_energy": "O 70%, S 28%", "motion": "bends SO₄ groups"}, {"frequency_cm-1": 619, "symmetry": "Eg", "relative_intensity": null, "raman_active": true, "kinetic_energy": "O 73%, S 27%", "motion": "bends SO₄ groups"}, {"frequency_cm-1": 631, "symmetry": "A1g", "relative_intensity": null, "raman_active": true, "kinetic_energy": "O 84%, S 16%", "motion": "bends SO₄ groups"}, {"frequency_cm-1": 1026, "symmetry": "A2u (∥ c)", "relative_intensity": 1, "raman_active": false, "kinetic_energy": "O 100%", "motion": "stretches S–O symmetrically"}, {"frequency_cm-1": 1027, "symmetry": "A1g", "relative_intensity": null, "raman_active": true, "kinetic_energy": "O 100%", "motion": "stretches S–O symmetrically"}, {"frequency_cm-1": 1099, "symmetry": "Eu (⊥ c)", "relative_intensity": 100, "raman_active": false, "kinetic_energy": "O 57%, S 43%", "motion": "stretches S–O antisymmetrically"}, {"frequency_cm-1": 1101, "symmetry": "Eg", "relative_intensity": null, "raman_active": true, "kinetic_energy": "O 57%, S 43%", "motion": "stretches S–O antisymmetrically"}, {"frequency_cm-1": 1159, "symmetry": "A2u (∥ c)", "relative_intensity": 29, "raman_active": false, "kinetic_energy": "O 56%, S 44%", "motion": "stretches S–O antisymmetrically"}, {"frequency_cm-1": 1202, "symmetry": "A1g", "relative_intensity": null, "raman_active": true, "kinetic_energy": "O 55%, S 45%", "motion": "stretches S–O antisymmetrically"}]}}, "ground_state": {"method": "r²SCAN", "program": "dft", "energy_above_hull_meV_per_atom": 48, "magnetic_order": "none"}, "notes_on_the_results": {"notes": ["No line or strength counts as a value, since the structure is unstable.", "The Born charges, as means over directions and each element's atoms, are 2.47 for Sr, 2.70 for Ca, 3.57 for S and −1.54 for O. A line's dipole needn't follow from the mean Born charges, since their principal values run from −2.75 to −0.90 for O.", "An imaginary frequency means that in r²SCAN the crystal would distort along that vibration. Moving the atoms along the vibration at 49i cm⁻¹ would lower the space group to Cm or C2, or further, depending on how its components are combined."]}, "run_times": {"this_property": ["r²SCAN DFPT Γ-point phonons, permittivity and Born charges with their ground state (12 atoms, 75 k-points, further k-points of its own for the field's response): 20 s on 16 vCPUs (AMD EPYC)."]}}